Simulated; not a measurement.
{"material": "amorphous SiO₂/largely crystalline HfO₂ with an oxide layer of 75% Sn and 25% Lu", "family": "dipole layers between amorphous silica and largely crystalline hafnia", "design": {"dopant": "Lu", "codopant": "Sn", "share": 75}, "added_cations_1e14_per_cm2": {"Lu": 1.81, "Sn": 5.44}, "method": "Learned potentials made this structure. NEP89 quenched the two films, and PET-MAD relaxed them, and then, with every mass set to 25 u, melted the middle of the stack at 5000 K, held it at 3200 K for 4.5 ps, cooled it to 1400 K in 9 ps and then to 100 K, and relaxed it. r²SCAN at 500 eV (PAW, Γ point, dipole correction) then relaxed it for up to 12 steps, towards 0.12 eV/Å. Atoms tagged 0 stayed where the potentials put them, and those tagged 2 moved as one body. The undoped stacks' and crystalline oxides' values were calculated beforehand in the DFT code, with the same PAW files. A threshold shift is the vacuum step of a blank, which is the same stack with a layer of HfO₂, less this stack's.", "check_against_measurements": "This method missed its check: for six elements, differences between mean shifts were 0.32 V off, where 0.25 was allowed and predicting no change gives 0.44. That supports a large change's direction, and not its size. The other quantities are unchecked. No measured shift was compared for Lu. No measured shift was compared for Sn.", "limits": "There is no silicon channel, gate metal or fixed charge, and the layer was put at the interface by hand. The potentials have no explicit long-range electrostatics. PET-MAD's energies favour large dipoles more than r²SCAN's do, so it probably exaggerates differences between layers. The slab's free faces can set its gap. The melt's height is fixed by an assumed volume for each oxide, which the added thickness mostly repeats.", "note": "This is one small glass. Its step scatters from glass to glass by 0.6 to 1.2 V, depending on the layer, so only the mean of many is a prediction. A state's shares are as the DFT code divides it among the atoms, and another division would give other shares.", "zero_of_the_shifts": "The blank only adds HfO₂ to HfO₂, which should shift nothing, yet its vacuum step lies 0.26 ± 0.05 V from that of the stack with no layer, for an unknown cause. So the zero of these shifts is unsure by about that much, and those from the blank were mostly more negative than the measured ones. This layer's mean shift is negative from the blank and positive from the stack with no layer, so the calculation doesn't show which way it moves a threshold.", "threshold_shift_of_all_cells_V": {"mean": -0.09, "standard_error": 0.071, "cells": 122, "mean_from_the_stack_with_no_layer": 0.162}, "r2SCAN": {"vacuum_step_hafnia_less_silica_eV": -1.722, "slab_gap_eV": 3.149, "highest_filled_state_shares": {"O": 0.95, "Si": 0.0, "Hf": 0.03, "Lu": 0.0, "Sn": 0.01}, "lowest_empty_state_shares": {"O": 0.59, "Si": 0.04, "Hf": 0.04, "Lu": 0.02, "Sn": 0.32}, "threshold_shift_V": 0.261, "largest_force_left_eV_per_angstrom": 0.058, "dopants": {"Lu": {"effective_coordination_number": 5.64, "oxygen_bond_angstrom": 2.214, "share_of_its_oxygens_on_Si": 0.46, "share_of_its_oxygens_on_Hf": 0.54}, "Sn": {"effective_coordination_number": 4.72, "oxygen_bond_angstrom": 2.011, "share_of_its_oxygens_on_Si": 0.44, "share_of_its_oxygens_on_Hf": 0.48}}, "Si_O_Si_bridges": 39, "oxygens_on_one_Si": 18, "O_O_bonds": 0}, "structure_from_the_learned_potentials": {"cell_angstrom": [10.5, 10.5, 29.0], "elements": "O Si O O O O O O O O O O O Si Si Si O O Si Si O O O O Si Si O Si Si O Si O Si O O O O Si O Si Si O O O Si O O O O O Si O O O O O O O Si O Si O Si O O Si Si Si Si O O O Hf O O Hf Hf O O O O O O O O O O O O Hf O O O Hf O Hf O O O O O O Hf O Hf O O Hf Hf Hf O O Hf O O O Hf Hf O O O O Hf O Hf Hf O Hf O Hf O Hf O O Hf Hf O O O Hf O O O Hf O Lu O Sn O Sn Lu O O O O O O Sn O O O Sn Sn O O Sn O", "tags": "01100111000100001100110111110001100100111000001010010110000111100011001111121122222111212221111211212221112211212222112211212122112221122211121211111111111111111111111", "positions_angstrom": [[9.02, 7.674, 6.101], [3.958, 3.465, 13.389], [0.972, 8.212, 12.931], [6.569, 7.898, 8.711], [5.704, 0.952, 7.753], [10.067, 2.637, 17.385], [7.009, 4.522, 12.115], [2.616, 1.312, 10.204], [7.184, 9.766, 6.163], [5.627, 4.313, 5.535], [6.888, 3.154, 7.42], [8.962, 10.241, 12.777], [9.786, 10.264, 6.061], [10.114, 6.482, 6.439], [3.222, 9.884, 6.381], [6.782, 3.162, 5.792], [10.054, 4.7, 14.841], [1.589, 9.444, 9.634], [4.653, 4.762, 6.801], [9.652, 3.538, 6.076], [2.888, 7.78, 10.959], [0.527, 7.078, 10.301], [3.261, 10.345, 7.933], [5.905, 2.356, 9.821], [6.357, 6.149, 16.272], [1.834, 7.851, 9.722], [2.713, 10.123, 12.293], [5.706, 5.381, 11.819], [9.175, 4.836, 8.698], [6.327, 1.685, 5.301], [5.993, 0.391, 6.229], [6.379, 1.181, 12.201], [2.499, 8.502, 12.372], [0.166, 2.249, 5.934], [3.303, 5.57, 6.376], [8.486, 7.678, 14.123], [5.41, 5.811, 7.767], [2.508, 6.942, 6.793], [6.888, 10.306, 9.936], [6.87, 1.28, 10.656], [7.669, 8.957, 9.434], [2.224, 7.022, 8.386], [3.272, 8.268, 6.301], [9.987, 6.098, 8.031], [8.67, 9.215, 6.592], [1.891, 0.118, 5.76], [8.414, 8.285, 10.702], [4.352, 3.371, 7.637], [5.472, 8.806, 14.501], [10.084, 5.055, 5.629], [0.534, 0.724, 6.464], [9.948, 4.616, 10.13], [1.067, 7.062, 6.082], [4.353, 4.631, 12.314], [2.879, 9.783, 15.474], [8.748, 9.251, 8.213], [8.274, 3.358, 5.22], [9.363, 3.619, 7.659], [5.638, 2.512, 8.226], [0.858, 1.626, 12.152], [4.992, 7.428, 13.905], [1.885, 6.766, 15.315], [0.122, 5.736, 11.099], [4.597, 10.316, 5.661], [0.81, 0.624, 8.093], [6.348, 6.304, 8.967], [2.372, 1.157, 11.842], [0.359, 2.182, 18.689], [2.168, 0.381, 8.983], [7.698, 5.417, 8.962], [3.487, 7.647, 13.354], [3.335, 2.189, 12.61], [1.291, 5.346, 14.066], [5.235, 3.026, 14.275], [6.974, 7.6, 16.661], [1.945, 0.874, 23.347], [5.145, 7.814, 19.054], [8.83, 7.784, 19.115], [3.694, 7.273, 23.779], [3.694, 10.08, 23.72], [7.193, 10.082, 23.728], [7.196, 2.023, 23.778], [3.695, 4.83, 23.725], [6.635, 0.306, 15.43], [4.252, 7.923, 17.222], [6.867, 9.084, 20.156], [8.935, 4.877, 21.771], [1.777, 1.456, 18.187], [8.944, 7.598, 21.964], [8.944, 0.876, 23.35], [5.443, 10.125, 21.766], [7.296, 4.007, 20.182], [0.658, 3.367, 19.779], [5.591, 0.35, 19.902], [3.66, 0.935, 19.676], [1.945, 6.124, 23.352], [5.561, 5.338, 17.434], [2.819, 4.153, 14.39], [8.934, 10.125, 21.766], [10.11, 7.606, 16.724], [7.193, 4.832, 23.733], [5.444, 4.876, 21.771], [5.446, 0.875, 23.351], [8.409, 1.862, 10.589], [5.494, 4.612, 19.524], [5.079, 6.309, 15.156], [3.695, 2.021, 23.778], [0.196, 3.461, 22.252], [8.731, 9.839, 19.475], [2.056, 4.979, 19.579], [1.942, 4.872, 21.769], [0.178, 6.014, 19.995], [3.697, 8.71, 22.249], [1.946, 2.346, 21.96], [5.445, 7.598, 21.966], [1.942, 10.121, 21.764], [6.799, 1.225, 17.322], [1.264, 8.723, 15.836], [0.193, 10.08, 23.717], [0.196, 7.273, 23.778], [5.604, 2.577, 18.619], [1.758, 6.268, 18.042], [0.195, 8.71, 22.248], [5.568, 9.913, 18.118], [7.195, 3.466, 22.255], [1.898, 10.261, 19.534], [7.196, 7.274, 23.78], [3.696, 3.461, 22.251], [3.962, 6.154, 19.436], [8.527, 5.759, 19.818], [0.197, 2.021, 23.777], [8.944, 6.127, 23.355], [5.447, 2.348, 21.966], [7.434, 0.992, 19.355], [0.292, 7.51, 18.618], [5.446, 6.126, 23.356], [8.945, 2.349, 21.964], [0.194, 4.831, 23.723], [4.633, 1.248, 16.666], [4.698, 9.687, 16.132], [3.691, 3.682, 20.156], [1.945, 7.595, 21.962], [2.85, 4.04, 17.742], [7.194, 8.715, 22.252], [3.782, 8.926, 20.094], [8.16, 5.456, 13.553], [8.555, 2.611, 13.617], [8.98, 4.011, 16.454], [10.366, 0.813, 19.463], [8.578, 8.693, 15.938], [3.413, 5.923, 16.774], [1.543, 9.111, 17.9], [7.57, 2.623, 16.157], [5.545, 5.964, 10.33], [7.484, 5.234, 15.553], [0.315, 8.963, 20.138], [8.851, 5.14, 18.024], [3.651, 2.275, 18.099], [6.574, 6.423, 19.639], [10.201, 9.692, 15.226], [1.248, 5.13, 12.084], [9.422, 8.384, 12.448], [6.766, 1.8, 14.077], [8.313, 10.086, 17.448], [5.967, 6.727, 12.799], [9.435, 1.518, 12.212], [9.54, 6.308, 12.198]]}, "structure_after_r2SCAN": {"cell_angstrom": [10.5, 10.5, 29.0], "elements": "O Si O O O O O O O O O O O Si Si Si O O Si Si O O O O Si Si O Si Si O Si O Si O O O O Si O Si Si O O O Si O O O O O Si O O O O O O O Si O Si O Si O O Si Si Si Si O O O Hf O O Hf Hf O O O O O O O O O O O O Hf O O O Hf O Hf O O O O O O Hf O Hf O O Hf Hf Hf O O Hf O O O Hf Hf O O O O Hf O Hf Hf O Hf O Hf O Hf O O Hf Hf O O O Hf O O O Hf O Lu O Sn O Sn Lu O O O O O O Sn O O O Sn Sn O O Sn O", "tags": "01100111000100001100110111110001100100111000001010010110000111100011001111121122222111212221111211212221112211212222112211212122112221122211121211111111111111111111111", "positions_angstrom": [[9.02, 7.674, 6.101], [3.953, 3.451, 13.34], [0.99, 8.267, 12.935], [6.569, 7.898, 8.711], [5.704, 0.952, 7.753], [9.931, 2.507, 17.116], [6.997, 4.452, 11.968], [2.617, 1.32, 10.19], [7.184, 9.766, 6.163], [5.627, 4.313, 5.535], [6.888, 3.154, 7.42], [8.988, 10.237, 12.534], [9.786, 10.264, 6.061], [10.114, 6.482, 6.439], [3.222, 9.884, 6.381], [6.782, 3.162, 5.792], [10.017, 4.646, 14.692], [1.576, 9.453, 9.63], [4.653, 4.762, 6.801], [9.652, 3.538, 6.076], [2.892, 7.782, 10.92], [0.522, 7.104, 10.282], [3.261, 10.345, 7.933], [5.903, 2.353, 9.814], [6.297, 6.05, 16.114], [1.834, 7.866, 9.701], [2.753, 10.111, 12.244], [5.678, 5.308, 11.735], [9.175, 4.836, 8.698], [6.327, 1.685, 5.301], [5.993, 0.391, 6.229], [6.392, 1.171, 12.162], [2.518, 8.501, 12.334], [0.166, 2.249, 5.934], [3.303, 5.57, 6.376], [8.391, 7.676, 13.947], [5.41, 5.811, 7.767], [2.508, 6.942, 6.793], [6.926, 10.299, 9.93], [6.892, 1.284, 10.624], [7.673, 8.939, 9.424], [2.224, 7.022, 8.386], [3.272, 8.268, 6.301], [9.987, 6.098, 8.031], [8.67, 9.215, 6.592], [1.891, 0.118, 5.76], [8.395, 8.182, 10.664], [4.352, 3.371, 7.637], [5.465, 8.74, 14.366], [10.084, 5.055, 5.629], [0.534, 0.724, 6.464], [9.959, 4.612, 10.118], [1.067, 7.062, 6.082], [4.32, 4.587, 12.228], [2.789, 9.706, 15.262], [8.748, 9.251, 8.213], [8.274, 3.358, 5.22], [9.363, 3.619, 7.659], [5.638, 2.512, 8.226], [0.889, 1.63, 12.155], [4.985, 7.352, 13.796], [1.815, 6.706, 15.161], [0.195, 5.721, 11.047], [4.597, 10.316, 5.661], [0.81, 0.624, 8.093], [6.348, 6.304, 8.967], [2.395, 1.145, 11.824], [0.243, 2.067, 18.413], [2.168, 0.381, 8.983], [7.698, 5.417, 8.962], [3.481, 7.577, 13.269], [3.38, 2.138, 12.598], [1.257, 5.276, 13.938], [5.258, 3.077, 14.201], [6.9, 7.5, 16.516], [1.77, 0.828, 23.113], [5.036, 7.804, 18.871], [8.685, 7.707, 18.887], [3.519, 7.227, 23.545], [3.519, 10.034, 23.486], [7.018, 10.036, 23.493], [7.021, 1.977, 23.544], [3.52, 4.785, 23.491], [6.608, 0.238, 15.273], [4.19, 7.895, 17.034], [6.699, 9.04, 19.926], [8.76, 4.831, 21.537], [1.646, 1.342, 17.888], [8.768, 7.553, 21.73], [8.769, 0.831, 23.116], [5.268, 10.079, 21.532], [7.132, 3.944, 19.944], [0.534, 3.27, 19.482], [5.446, 0.388, 19.699], [3.484, 0.871, 19.434], [1.77, 6.079, 23.118], [5.503, 5.19, 17.237], [2.795, 4.12, 14.32], [8.759, 10.08, 21.532], [9.983, 7.542, 16.474], [7.018, 4.787, 23.499], [5.269, 4.831, 21.536], [5.271, 0.83, 23.117], [8.418, 1.897, 10.539], [5.334, 4.557, 19.298], [5.012, 6.234, 15.028], [3.519, 1.975, 23.543], [0.02, 3.416, 22.018], [8.6, 9.754, 19.28], [1.882, 4.885, 19.345], [1.767, 4.827, 21.535], [0.017, 5.938, 19.782], [3.522, 8.665, 22.015], [1.77, 2.3, 21.726], [5.27, 7.552, 21.732], [1.767, 10.076, 21.53], [6.722, 1.151, 17.16], [1.142, 8.678, 15.569], [0.017, 10.035, 23.483], [0.02, 7.227, 23.543], [5.442, 2.392, 18.49], [1.576, 6.146, 17.813], [0.02, 8.664, 22.014], [5.436, 9.932, 17.918], [7.02, 3.42, 22.02], [1.76, 10.162, 19.284], [7.021, 7.229, 23.546], [3.52, 3.416, 22.017], [3.83, 6.101, 19.113], [8.379, 5.696, 19.589], [0.021, 1.976, 23.542], [8.768, 6.081, 23.121], [5.272, 2.303, 21.732], [7.342, 0.936, 19.177], [0.145, 7.423, 18.37], [5.271, 6.08, 23.121], [8.77, 2.304, 21.729], [0.018, 4.785, 23.489], [4.536, 1.218, 16.384], [4.605, 9.652, 15.93], [3.532, 3.644, 19.942], [1.77, 7.55, 21.728], [2.75, 3.955, 17.517], [7.019, 8.67, 22.018], [3.593, 8.855, 19.865], [8.128, 5.448, 13.385], [8.563, 2.601, 13.563], [8.903, 3.936, 16.234], [10.249, 0.724, 19.214], [8.446, 8.661, 15.75], [3.331, 5.89, 16.642], [1.42, 9.004, 17.658], [7.438, 2.597, 15.998], [5.495, 5.958, 10.286], [7.431, 5.174, 15.361], [0.16, 8.886, 19.902], [8.751, 5.057, 17.808], [3.513, 2.174, 17.823], [6.42, 6.366, 19.442], [10.062, 9.679, 15.046], [1.366, 5.094, 11.952], [9.448, 8.376, 12.366], [6.752, 1.815, 14.009], [8.203, 10.021, 17.273], [5.981, 6.629, 12.729], [9.463, 1.548, 12.147], [9.691, 6.28, 12.225]]}, "run_times": ["melt and quench of 2 cells with the learned potential PET-MAD, 64 runs (167 atoms): 2,305 to 6,877 s each on 4 vCPUs (AMD EPYC, Intel Xeon).", "r²SCAN relaxation, 128 runs (167 atoms): 154 to 1,148 s each on 16 vCPUs (AMD EPYC, Intel Xeon).", "HSE06 single point, 4 runs (167 atoms): 559 to 958 s each on 16 vCPUs (AMD EPYC, Intel Xeon)."]}